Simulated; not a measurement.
{"formula": "K3Nb2AsSe11", "space_group": "Cc", "property": "the gap and the moments in a hybrid functional", "method": {"name": "a hybrid functional, starting from the crystal as relaxed in r²SCAN+rVV10", "program": "dft", "settings": {"hybrid": "r2SCANh"}, "run_in": "r²SCANh", "as_run": ["The DFT code calculated the crystal as relaxed in r²SCAN+rVV10, with no atom moved, in r²SCANh, which has 10% exact exchange at every range, with the rest of exchange and correlation from r²SCAN."], "in_general": "Bands and any moments are made self-consistent in the hybrid from the ground state's magnetic order, with atoms held and without spin–orbit coupling. The less a crystal screens, the more exact exchange it needs. In our tests against 125 nonmagnetic solids' measured gaps, HSE06 was mostly nearer where PBE0 gave under 5 eV, which averaged 0.5 too wide. PBE0 was nearer above. Beyond 6.5 eV both fell short. The DFT code gives the levels and the moments, and our own scripts find the band edges among them."}, "notes": ["The DFT code calculated the crystal as relaxed in r²SCAN+rVV10, with no atom moved, in r²SCANh, which has 10% exact exchange at every range, with the rest of exchange and correlation from r²SCAN."], "values": {"band_gap_by_r²SCANh_in_eV": 1.96}, "structure": {"cell": {"a": 14.928, "b": 12.868, "c": 9.944, "beta": 100.68}, "sites": [["K", "4a", 0, 0.0687, 0], ["K", "4a", 0.1174, 0.4192, 0.7527], ["K", "4a", 0.2453, 0.0758, 0.6643], ["Nb", "4a", 0.1996, 0.2265, 0.2715], ["Nb", "4a", 0.3851, 0.2927, 0.0865], ["As", "4a", 0.4619, 0.1501, 0.8164], ["Se", "4a", 0.0391, 0.1704, 0.6717], ["Se", "4a", 0.0881, 0.3115, 0.0707], ["Se", "4a", 0.1184, 0.3494, 0.4265], ["Se", "4a", 0.127, 0.0751, 0.3305], ["Se", "4a", 0.2031, 0.2017, 0.0107], ["Se", "4a", 0.2995, 0.4658, 0.0251], ["Se", "4a", 0.3088, 0.4064, 0.2503], ["Se", "4a", 0.3334, 0.2465, 0.4824], ["Se", "4a", 0.3695, 0.1548, 0.293], ["Se", "4a", 0.393, 0.3168, 0.8251], ["Se", "4a", 0.3957, 0.0916, 0.0096]], "relaxed_in": "r²SCAN+rVV10", "starting_structure": "a measured one from the Crystallography Open Database"}, "notes_on_the_results": {"notes": ["Band gap (r²SCANh): 1.96 eV, indirect, from a point near k = (0, 0.67, 0) to a point near k = (0.85, 0, −0.54). The least direct gap is 2.02 eV, at a point near k = (0.76, 0.06, −0.59). r²SCAN+rVV10's own gap is 1.42 eV, and its least direct gap is 1.49 eV. Here k is in the reciprocal axes of the conventional cell."]}, "run_times": {"this_calculation": ["r²SCANh single point with band energies (34 atoms, 9 k-points, bands at 9 k-points): 2.4 min on 32 vCPUs (AMD EPYC)."]}}